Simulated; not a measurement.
{"formula": "KTiVBr6", "space_group": "C2/c", "property": "magnetic ordering temperature, exchange couplings and magnons", "method": {"name": "r²SCAN+U+rVV10 (U = 1.4 eV on Ti and 1 eV on V) fit to collinear orders' energies, with a classical Monte Carlo", "program": "The DFT code and UppASD 6.0.2", "known_error": "On oxides and fluorides with a U it was mostly too low, and came within a quarter of the measured ordering temperature for 7 of 9 in our first test but only 1 of 11 in a second, where it gave 0.1 to 2 times the measured one, and it was far too high for a ferromagnetic iodide."}, "notes": ["These values belong to the calculated collinear order, which may well not be the real one, and another order would have others.", "The couplings are from the energies of collinear orders, with the relaxed crystal held. 16 runs were made, in cells of up to 36 atoms. The k-meshes have 8 to 16 points.", "The Curie–Weiss temperature is much rougher than an ordering temperature, and can have the wrong sign where couplings compete.", "A coupling's neighbours are the number of such pairs that an atom of its first site has, on average.", "With a U the couplings and magnons may still be too strong. Classical spins order too low, which can hide that in the temperature.", "The remaining notes are on the crystal's structure and ground state.", "The crystal's structure is within 0.1 Å of space group P-31c.", "In our tests on five chlorides and bromides, the gap in r²SCAN with a U was up to 1.5 eV too narrow.", "r²SCAN+U+rVV10 can choose the wrong magnetic order, or give one to a crystal that really has none.", "With a U, an order of the d orbitals can distort a crystal far more than it really does."], "caution": "Some of these results are doubtful; see the notes after them.", "values": {"curie_temperature_K": null, "mean_field_temperature_K": 33, "curie_weiss_temperature_K": 20, "model_keeps_the_order": null, "magnon_bandwidth_meV": null, "mean_spins_with_what_they_induce_μB": {"Ti": 1.0, "V": 3.0}, "chief_couplings": [{"pair": "Ti–V", "distance_Å": 3.9, "neighbours": 2, "J_meV": 4.29}, {"pair": "Ti–V", "distance_Å": 3.94, "neighbours": 1, "J_meV": -0.48}, {"pair": "Ti–V", "distance_Å": 7.8, "neighbours": 1, "J_meV": 0.06}, {"pair": "Ti–Ti", "distance_Å": 6.78, "neighbours": 4, "J_meV": 0.04}, {"pair": "V–V", "distance_Å": 6.78, "neighbours": 2, "J_meV": -0.2}, {"pair": "V–V", "distance_Å": 6.78, "neighbours": 4, "J_meV": 0.16}]}, "structure": {"cell": {"a": 6.782, "b": 11.735, "c": 14.052, "beta": 90.09}, "sites": [["K", "4a", 0, 0, 0], ["Ti", "4e", 0, 0.3335, 0.25], ["V", "4e", 0, 0.6689, 0.25], ["Br", "8f", 0.1325, 0.4988, 0.3558], ["Br", "8f", 0.1796, 0.186, 0.356], ["Br", "8f", 0.1876, 0.183, 0.8577]], "relaxed_in": "r²SCAN+U+rVV10 (U = 1.4 eV on Ti and 1 eV on V)", "starting_structure": "a calculated one from the Alexandria database"}, "ground_state": {"method": "r²SCAN+U+rVV10", "program": "dft", "energy_above_hull_meV_per_atom": 22, "magnetic_order": "ferromagnetic", "kind_of_order_is_decided_in_this_method": false}, "notes_on_the_results": {"notes": ["They are fitted to E = −Σ J e·e over pairs of unit vectors, so a positive J favours parallel spins. There are 8 couplings, out to 7.8 Å, which take in those of longer bonds. Of the couplings, 2 are too small to tell from none, and taken as none. The fit misses the energies by 0.02 meV per spin, where those energies span 9.0 meV per spin.", "All of one atom's couplings add up to: Ti +8.33, V +8.40 meV.", "Cooled in UppASD, the model ends in a spiral or canted state, 0.01 meV per spin below this order. That gain is 0.3% of the cooled state's energy. In that state the Ti–V pairs at 3.94 Å that are parallel in this order have a mean cosine of −0.42, and the V–V pairs at 6.78 Å that are parallel in this order have a mean cosine of +0.09. The gain is under twice what the fit misses its own energies by, so it doesn't show which state is really lower.", "In a classical Monte Carlo (UppASD) the cooled state orders at 1.0 K, against 33 K in mean field. Since that state isn't the collinear order that was calculated, only the mean-field figure, which is nearly the same for both, is given as a value. In two directions or three the order has next to no stiffness against a slow twist, since its couplings are weak there, or cancel. The Monte Carlo's figure then rests on what little holds the order together, and on the shape of the sample that was simulated, so it isn't given as a value. Whether and where the real crystal orders would also depend on quantum fluctuations and on the anisotropy, which is left out.", "With the same couplings, quantum spins that all had one S would have mean-field and Curie–Weiss temperatures (S + 1)/S times as large as these classical ones. But the model's moments differ in size, and if the real spins do too, no such factor holds.", "The remaining notes are on the crystal's structure and ground state.", "The crystal's relaxation began in space group P-31c with 18 atoms in the primitive cell, and didn't keep that symmetry.", "The magnetic order is undecided, since the lowest states are too close to rank with confidence."]}, "run_times": {"this_property": ["r²SCAN+U+rVV10 single point, 16 runs (spin-polarised): from 15 s (18 atoms, 16 k-points) to 56 s (36 atoms, 8 k-points) on 16 vCPUs (Intel Xeon), summing to 7.5 min.", "UppASD, classical Heisenberg Monte Carlo temperature scan with the model's ground state (4 spins and 18 couplings per cell, supercells of some thousands of spins): 48 s on 16 vCPUs (AMD EPYC).", "Together these used 2.2 vCPU-hours."]}}